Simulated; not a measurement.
{"formula": "MnNi2", "space_group": "Pnma", "property": "orbital make-up of the electronic states", "method": {"name": "r²SCAN, with Löwdin's projections of the states", "program": "our DFT code", "known_error": "In our tests on 61 crystals, our DFT code and VASP agreed within 0.05 eV on a centre and 1 point on a share nine times in ten, but another choice of orbitals often changes a share by 10 to 60% of itself, and typically moves a centre by 0.1 eV, or by 0.3 for an early metal's d and 0.7 for a metal's p."}, "notes": ["Our DFT code projects the states on free atoms' orbitals, made orthogonal by Löwdin's method, and our own script averages over energy, so counts and shares are approximate.", "A shell's centre is the mean energy of the middle 80% of its filled states, over all its element's atoms, and its marks are the means around their 10% and 90% points. Its count includes its share of the bonds, so a formally empty shell has one too.", "Energies are from the Fermi level, and states are counted down to −12 eV. A shell may have gaps between its marks, so its centre is a mean and needn't be a level. Weight in a distant band can pull a mark far out, and the centre too.", "Densities of states are of both spins, and are converged to about 5%, except beside narrow peaks and in dips. Those at the Fermi level are averaged over about 0.1 eV, so beside a steep edge they take in its tail.", "The rest of the states lies in shells that aren't named, such as most elements' outer s, or in no orbital, as between the atoms. Most metals' empty p shells aren't projected on, so their neighbours' counts and shares take in part of that weight.", "The remaining notes are on the crystal's structure and ground state.", "r²SCAN can give a metal moments that are too large, or that the real one lacks, and can choose the wrong order.", "r²SCAN's large moments on Mn made several metals' volumes over 5% too large in our tests."], "caution": "The crystal's structure or ground state is in some doubt; see the notes after the results.", "structure": {"cell": {"a": 4.991, "b": 3.721, "c": 7.486}, "sites": [["Mn", "4c", 0.1464, 0.25, 0.0953], ["Ni", "4c", 0.0982, 0.25, 0.7527], ["Ni", "4c", 0.1388, 0.25, 0.4245]], "relaxed_in": "r²SCAN", "starting_structure": "a calculated one from the Alexandria database"}, "values": {"filled_shells": {"Mn 3d": {"electrons_per_atom": 5.7, "centre_eV": -2.6, "lower_mark_eV": -4.6, "upper_mark_eV": -0.9}, "Ni 3d": {"electrons_per_atom": 8.8, "centre_eV": -2.18, "lower_mark_eV": -4.0, "upper_mark_eV": -0.8}}, "states_at_the_fermi_level_per_eV_per_atom": 0.56, "mean_states_per_eV_per_atom_in_ranges_from_the_fermi_level": {"−1.5 to 0 eV": 1.68, "−0.3 to 0 eV": 0.51, "0 to 0.3 eV": 0.56, "0 to 1.5 eV": 0.53}, "shares_at_the_fermi_level_percent": {"Ni 3d": 67, "Mn 3d": 16, "the rest": 17}, "states_at_the_fermi_level_per_eV_per_atom_of_its_element": {"Mn 3d": 0.27, "Ni 3d": 0.57}}, "ground_state": {"method": "r²SCAN", "program": "our DFT code", "energy_above_hull_meV_per_atom": 56, "magnetic_order": "ferromagnetic", "kind_of_order_is_decided_in_this_method": false}, "notes_on_the_results": {"notes": ["Within 1.5 eV of the Fermi level the density of states, per eV and atom and averaged over about 0.1 eV, is highest (2.77) at −0.95 eV. Within 1.5 eV of the Fermi level it is lowest (0.30) at +0.95 eV.", "The remaining notes are on the crystal's structure and ground state.", "The magnetic order is undecided, since the lowest states are too close to rank with confidence."]}, "run_times": {"this_property": ["Our DFT code, r²SCAN single point with density of states (12 atoms, 350 k-points, 2,106-point k-mesh for the density of states, spin-polarised): 81 s on 16 vCPUs (AMD EPYC)."]}}